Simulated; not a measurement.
{"formula": "Ca2B2O5", "space_group": "P-1", "property": "spin–orbit splittings at the band edges", "method": {"name": "r²SCAN with spin–orbit coupling", "program": "dft", "known_error": "In our tests on 11 semiconductors with no atom heavier than tellurium, r²SCAN's split-off energies were typically 5% under the measured ones (in Carrier and Wei, arXiv:cond-mat/0403409), while its gaps are usually too narrow, and its spin splittings have had only one test against measurement (Sakano et al., arXiv:1205.3005)."}, "notes": ["The bands, and so the gap, were made self-consistent with spin–orbit coupling, with no atom moved.", "The crystal has an inversion, which with time reversal keeps every level twofold, so no band's spins are split.", "Coordinates of k are in the reciprocal axes of the conventional cell.", "The remaining notes are on the crystal's structure and ground state.", "The gap in r²SCAN is typically 20 to 30% too narrow, by our tests."], "values": {"r²SCAN_gap_without_the_coupling_eV": 5.37, "r²SCAN_gap_with_the_coupling_eV": 5.36, "valence_top_at": "near k = (0.06, −0.25, 0.33)", "conduction_bottom_at": "Γ", "valence_spin_splitting_meV": 0, "valence_spin_splitting_coefficient_α_eV_Å": 0, "conduction_spin_splitting_meV": 0, "conduction_spin_splitting_coefficient_α_eV_Å": 0}, "structure": {"cell": {"a": 3.582, "b": 5.232, "c": 6.304, "alpha": 67.78, "beta": 85.99, "gamma": 88.77}, "sites": [["Ca", "2i", 0.2428, 0.747, 0.7437], ["B", "2i", 0.1899, 0.8126, 0.1875], ["O", "1a", 0, 0, 0], ["O", "2i", 0.26, 0.5614, 0.1798], ["O", "2i", 0.2763, 0.9126, 0.3468]], "relaxed_in": "r²SCAN", "starting_structure": "a calculated one from the Alexandria database"}, "ground_state": {"method": "r²SCAN", "program": "dft", "energy_above_hull_meV_per_atom": 30, "magnetic_order": "none"}, "notes_on_the_results": {"notes": ["Without the coupling, neither edge is a threefold level that lies clear of the other bands, so no split-off energy is given.", "The remaining notes are on the crystal's structure and ground state.", "The crystal lies 30 meV per atom above another structure of this formula, a measured one (COD 9017592) in space group P2_1/c."]}, "run_times": {"this_property": ["r²SCAN+SOC single point with band energies (9 atoms, 96 k-points, with a search for the band edges over many further k-points): 8 s on 16 vCPUs (AMD EPYC)."]}}